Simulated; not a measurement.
{"formula": "C12H14Br2N2PdS", "space_group": "P-1", "property": "relaxed structure and formation energy", "method": {"name": "r²SCAN+rVV10", "program": "dft", "known_error": "On molecular and organic crystals with hydrogen in our tests, none with a Hubbard U, it put 14 formation energies 0.1 eV per atom below their measured enthalpies, and made volumes 5% too small, on average. Its competing phases and elements may have used any of our builds. Put on one zero, their energies agreed within 0.13 meV per atom in nine of ten, but about one magnetic run in fifty ended in another state."}, "notes": ["The hull is built from a list of measured and predicted phases of these elements, in the same method. Most of those were relaxed by a learned potential and then loosely by DFT, which in a few left the potential's cell as it was.", "In our tests the cohesive energies of 22 transition metals missed by 0.4 eV per atom on average, and a compound carries its elements' errors in proportion.", "The formation energy leaves out zero-point energy, which matters with so much hydrogen.", "The cohesive energy is relative to free atoms, and not to free molecules.", "An organic compound can lie far above the hull and still keep, since its bonds change only over high barriers.", "The groups are judged by their atoms' distances, and leave out bonds to metals.", "A label such as N1 counts that element's sites, in the structure's order.", "Our list of phases has no other structure of this formula, so none was compared.", "In a crystal of molecules, the gap in r²SCAN+rVV10 was typically 35 to 45% narrower than by G₀W₀ in our tests."], "values": {"formation_energy_eV_per_atom": -0.085, "energy_above_hull_meV_per_atom": 229, "cohesive_energy_eV_per_atom": 4.63, "band_gap_eV": 2.56, "gap_is_direct": false, "least_direct_gap_eV": 2.57, "density_g_per_cm3": 2.32, "volume_Å3_per_atom": 10.83, "magnetic_order": "none", "covalent_groups_of_non_metals_per_formula_unit": {"C12H14N2S": 1}, "dimensions_of_bonding": 0, "is_polar": false, "nearest_neighbours_Å": {"H–C": 1.08, "N–C": 1.35, "C–C": 1.36, "C–S": 1.79, "Pd–C": 1.96, "Pd–Br": 2.48}, "neighbours": {"N1 and N2": "3 C at 1.35 to 1.46 Å", "H1, H2, H3, H4, H5, H6, H7, H8, H9, H10, H11, H12, H13 and H14": "1 C at 1.08 to 1.09 Å", "Pd": "1 C at 1.96 Å, 1 S at 2.30 Å and 2 Br at 2.48 and 2.51 Å [PdCSBr₂ square, angles 87 to 94°]", "C1": "3 H at 1.09 Å and 1 N at 1.45 Å", "C2 and C8": "1 H at 1.08 Å, 1 C at 1.36 Å and 1 N at 1.38 Å (C–C–N 106 to 107°)", "C3, C4, C7 and C10": "1 H at 1.08 to 1.09 Å and 2 C at 1.39 Å (C–C–C 120 to 121°)", "C5": "2 N at 1.35 Å (105° apart) and 1 Pd at 1.96 Å", "C6": "2 C at 1.39 and 1.40 Å (120° apart) and 1 S at 1.79 Å", "C9": "3 C (1 at 1.39, 1 at 1.40 and 1 at 1.50 Å)", "C11": "3 H at 1.09 Å and 1 S at 1.81 Å", "C12": "2 H at 1.09 Å (109° apart), 1 N at 1.46 Å and 1 C at 1.50 Å (N–C–C 108°)", "S": "2 C at 1.79 and 1.81 Å (99° apart) and 1 Pd at 2.30 Å", "Br1 and Br2": "1 Pd at 2.48 to 2.51 Å"}, "lowest_mixture_of_other_formulas": [{"formula": "NH4Br", "space_group": "P-43m", "share_of_atoms": 0.375, "formation_energy_eV_per_atom": -0.6, "structure_is_from": "the Materials Project"}, {"formula": "C", "share_of_atoms": 0.328}, {"formula": "CH4", "space_group": "I-43m", "share_of_atoms": 0.234, "formation_energy_eV_per_atom": -0.258, "structure_is_from": "the Materials Project"}, {"formula": "PdS", "space_group": "P4_2/m", "share_of_atoms": 0.062, "formation_energy_eV_per_atom": -0.469, "structure_is_from": "the Materials Project"}], "energy_above_that_mixture_meV_per_atom": 229}, "structure": {"cell": {"a": 8.357, "b": 9.579, "c": 9.785, "alpha": 106.86, "beta": 104.1, "gamma": 102.15}, "sites": [["N", "2i", 0.0951, 0.3482, 0.3318], ["N", "2i", 0.3264, 0.5401, 0.4333], ["H", "2i", 0.0312, 0.8881, 0.782], ["H", "2i", 0.066, 0.7707, 0.8888], ["H", "2i", 0.049, 0.3371, 0.5369], ["H", "2i", 0.0683, 0.8932, 0.1968], ["H", "2i", 0.0952, 0.0891, 0.4386], ["H", "2i", 0.1677, 0.7708, 0.748], ["H", "2i", 0.2721, 0.0899, 0.6797], ["H", "2i", 0.3477, 0.5845, 0.6672], ["H", "2i", 0.3705, 0.8777, 0.091], ["H", "2i", 0.365, 0.7012, 0.9573], ["H", "2i", 0.4432, 0.9052, 0.6796], ["H", "2i", 0.4488, 0.2774, 0.4442], ["H", "2i", 0.5071, 0.7658, 0.144], ["H", "2i", 0.5047, 0.6541, 0.3566], ["Pd", "2i", 0.2416, 0.4222, 0.1011], ["C", "2i", 0.0517, 0.7786, 0.7781], ["C", "2i", 0.1295, 0.3943, 0.4863], ["C", "2i", 0.1522, 0.8982, 0.3031], ["C", "2i", 0.1667, 0.0071, 0.4384], ["C", "2i", 0.2164, 0.4378, 0.2988], ["C", "2i", 0.2429, 0.7916, 0.3033], ["C", "2i", 0.2676, 0.008, 0.5745], ["C", "2i", 0.2747, 0.5162, 0.5506], ["C", "2i", 0.3519, 0.7959, 0.4393], ["C", "2i", 0.3606, 0.9037, 0.5742], ["C", "2i", 0.3825, 0.7632, 0.0747], ["C", "2i", 0.4487, 0.6812, 0.4471], ["S", "2i", 0.2072, 0.6585, 0.119], ["Br", "2i", 0.2514, 0.3893, 0.8399], ["Br", "2i", 0.2855, 0.17, 0.0834]], "relaxed_in": "r²SCAN+rVV10", "before_relaxation": {"source": "a measured one from the Crystallography Open Database", "space_group": "P-1", "cell": {"a": 8.634, "b": 9.641, "c": 9.798, "alpha": 107.45, "beta": 103.62, "gamma": 101.37}, "sites": [["N", "2i", 0.1029, 0.3504, 0.3323], ["N", "2i", 0.324, 0.5376, 0.4299], ["H", "2i", 0.0197, 0.8695, 0.7805], ["H", "2i", 0.0579, 0.7656, 0.8748], ["H", "2i", 0.0753, 0.3551, 0.5385], ["H", "2i", 0.081, 0.8904, 0.2149], ["H", "2i", 0.1105, 0.076, 0.4418], ["H", "2i", 0.1381, 0.7666, 0.7453], ["H", "2i", 0.2788, 0.0795, 0.6671], ["H", "2i", 0.3275, 0.5734, 0.6519], ["H", "2i", 0.3718, 0.8564, 0.0846], ["H", "2i", 0.3789, 0.7003, 0.9759], ["H", "2i", 0.431, 0.9056, 0.6621], ["H", "2i", 0.4661, 0.2845, 0.4623], ["H", "2i", 0.4845, 0.7648, 0.149], ["H", "2i", 0.4896, 0.6562, 0.3593], ["Pd", "2i", 0.2407, 0.419, 0.0984], ["C", "2i", 0.0401, 0.7731, 0.7761], ["C", "2i", 0.1372, 0.3979, 0.4865], ["C", "2i", 0.1521, 0.8935, 0.3053], ["C", "2i", 0.1688, 0.0032, 0.4407], ["C", "2i", 0.2189, 0.4368, 0.2983], ["C", "2i", 0.241, 0.7876, 0.3033], ["C", "2i", 0.2707, 0.0069, 0.5748], ["C", "2i", 0.2749, 0.5164, 0.5487], ["C", "2i", 0.3487, 0.7928, 0.4367], ["C", "2i", 0.3605, 0.9023, 0.5713], ["C", "2i", 0.3808, 0.7559, 0.0771], ["C", "2i", 0.4426, 0.6771, 0.4425], ["S", "2i", 0.2074, 0.6552, 0.1181], ["Br", "2i", 0.2478, 0.3862, 0.8394], ["Br", "2i", 0.2912, 0.1741, 0.0825]]}}, "measured": ["Measured at 223 K: a = 8.634 Å, b = 9.641 Å, c = 9.798 Å, α = 107.45°, β = 103.62° and γ = 101.37° (Chemical Communications, 2006; COD 7101390). The relaxed volume is 4.3% smaller. In the measured cell, the relaxed fractional coordinates put every atom but H within 0.10 Å of its measured place, and every H within 0.26 Å. A measured place of H is often rough, above all where it was found with X-rays, which hardly see H and put it too near the atom that it is bonded to."], "notes_on_the_results": {"notes": ["DFT reaches this structure both by itself and after a learned potential has taken the relaxation's first steps. No distortion of lower symmetry was looked for, except any that an order of spins or orbitals brings, so the crystal may be unstable against one.", "The strongest bonds, judged by their lengths, form separate PdC₁₂N₂H₁₄SBr₂ groups, and the shortest contact between those is H–H at 2.07 Å. Between atoms other than H it is N–N at 3.22 Å.", "The formation energy is relative to N₂ molecules, H₂ molecules, fcc Pd (ferromagnetic in r²SCAN+rVV10, unlike the real metal; the moments lower that metal by about 10 meV per Pd atom), graphite, orthorhombic S₈ and solid Br₂.", "No moments survive from a start with parallel spins.", "The band gap is indirect, from the zone-boundary point k = (0, 0.5, −0.5) to the zone-boundary point k = (0.5, −0.5, 0). The least direct gap lies at the zone-boundary point k = (0.5, −0.5, 0). Here k is in the reciprocal axes of the conventional cell."]}, "run_times": {"relaxation_and_ground_state": ["The learned potential PET-MAD, first guess at the structure, which DFT may not use (64 atoms): 49 s on 4 vCPUs (AMD EPYC).", "r²SCAN+rVV10 single point, 2 runs (64 atoms, 18 k-points, spin-polarised): 13 to 44 s each on 16 vCPUs.", "r²SCAN+rVV10 relaxation, 4 runs (64 atoms): from 24 s (18 k-points, 2 steps) to 65 s (12 k-points, 14 steps) on 16 vCPUs, summing to 2.5 min.", "r²SCAN+rVV10 single point with band energies, 2 runs (64 atoms, 18 k-points): 45 s (bands at 39 k-points) and 65 s (bands at 77 k-points) on 16 vCPUs (Intel Xeon).", "Together these used 88 vCPU-minutes."]}}